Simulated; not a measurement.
{"formula": "TlCu(SeO4)(OH)", "space_group": "P2_1/m", "property": "dielectric response", "method": {"name": "r²SCAN finite displacements for the vibrations and the Born charges, by forces and Berry phases, and HSE06 perturbation theory for the electronic permittivity, at 0 K, in its magnetic order", "program": "dft", "known_error": "In our tests of this method on magnetic insulators in which HSE06 gave a value, most of them with a U, the electronic permittivity was typically 5% from the measured one (12 crystals, whose mean errors reached 10%), and the static one typically 7% (15, many measured at room temperature, whose mean errors reached 21%), but no tested crystal was molecular or hydrogen-bonded or was made of layers or chains."}, "notes": ["Perturbation theory here doesn't take r²SCAN with spin, so the electronic permittivity is HSE06's, on the same structure.", "Harmonic stretches of bonds to H lie several per cent above the real ones.", "Any group that turns in the real crystal, and would add to the static permittivity, is held here in one orientation.", "The indices and the reflectance, at normal incidence, hold well below the gap and above the vibrations, and the polarisability is by Clausius and Mossotti's relation. A single permittivity is a mean over directions, and the single index and the reflectance follow from the mean electronic permittivity. The principal indices are listed lowest first, and the birefringence is their spread.", "Tensors have x along a and y in the plane of a and b, and a Born tensor is that of the atom at its site's listed position, with a row for each direction of the field. An element's sites are numbered in the structure's order.", "The listed frequencies are harmonic, at Γ and transverse, with each degenerate set given once. Stability away from Γ wasn't calculated.", "The values leave out spin–orbit coupling.", "The remaining notes are on the crystal's structure and ground state.", "r²SCAN can choose the wrong magnetic order, or give one to a crystal that really has none."], "caution": "The crystal's structure or ground state is in some doubt; see the notes after the results.", "values": {"static_permittivity": 16.0, "electronic_permittivity": 3.45, "ionic_permittivity": 12.6, "refractive_index": 1.86, "principal_refractive_indices": [1.805, 1.877, 1.887], "birefringence": 0.082, "reflectance_below_the_gap": 0.09, "electronic_polarisability_Å3_per_formula_unit": 13.3, "static_permittivity_tensor": [[12.3, 0, -1.0], [0, 24.5, 0], [-1.0, 0, 11.2]], "electronic_permittivity_tensor": [[3.28, 0, 0.07], [0, 3.56, 0], [0.07, 0, 3.5]], "born_charges_e": [{"site": "Tl", "mean": 1.87, "tensor": [[1.6, 0, 0.28], [0, 1.79, 0], [0.05, 0, 2.21]]}, {"site": "Cu", "mean": 2.01, "tensor": [[1.89, -0.36, -0.16], [0.19, 2.37, -0.14], [0.37, -0.13, 1.76]]}, {"site": "H", "mean": 0.46, "tensor": [[0.6, 0, -0.09], [0, 0.4, 0], [0.05, 0, 0.39]]}, {"site": "Se", "mean": 3.61, "tensor": [[3.63, 0, 0.27], [0, 3.43, 0], [0.13, 0, 3.75]]}, {"site": "O1", "mean": -1.4, "tensor": [[-1.04, 0, 0.1], [0, -1.41, 0], [-0.17, 0, -1.75]]}, {"site": "O2", "mean": -1.61, "tensor": [[-1.51, 0, 0.32], [0, -1.37, 0], [0.53, 0, -1.96]]}, {"site": "O3", "mean": -1.67, "tensor": [[-1.8, 0, -0.81], [0, -1.32, 0], [-0.85, 0, -1.9]]}, {"site": "O4", "mean": -1.63, "tensor": [[-1.69, -0.63, 0.05], [-0.69, -1.95, 0.01], [-0.05, -0.09, -1.25]]}], "infrared_active_frequencies_cm-1": [32, 41, 68, 72, 102, 104, 118, 154, 171, 215, 239, 265, 296, 337, 348, 363, 399, 493, 511, 525, 720, 752, 839, 844, 880, 914, 3656], "permittivity_that_each_adds": [5.4, 1.66, 0.97, 1.82, 0.04, 0.87, 0.19, 0.02, 0.01, 0.08, 0.02, 0.32, 0.06, 0.12, 0.06, 0.11, 0.14, 0.05, 0.08, 0.07, 0.07, 0.13, 0.03, 0.16, 0.08, 0.0, 0.0], "other_optical_frequencies_cm-1": [27, 40, 59, 66, 79, 102, 110, 153, 188, 247, 322, 345, 350, 403, 420, 437, 492, 715, 737, 836, 837, 890, 918, 3659], "highest_polar_longitudinal_frequency_cm-1": 3663}, "structure": {"cell": {"a": 4.58, "b": 5.933, "c": 9.127, "beta": 94.81}, "sites": [["Tl", "2e", 0.0925, 0.25, 0.3842], ["Cu", "2a", 0, 0, 0], ["H", "2e", 0.4003, 0.25, 0.1048], ["Se", "2e", 0.4874, 0.25, 0.7709], ["O", "2e", 0.1878, 0.25, 0.1014], ["O", "2e", 0.6632, 0.25, 0.6226], ["O", "2e", 0.7332, 0.25, 0.9231], ["O", "4f", 0.2934, 0.0198, 0.7859]], "relaxed_in": "r²SCAN", "starting_structure": "a measured one from the Crystallography Open Database"}, "ground_state": {"method": "r²SCAN", "program": "dft", "energy_above_hull_meV_per_atom": 0, "magnetic_order": "antiferromagnetic"}, "notes_on_the_results": {"notes": ["Light that passes straight through the layers has indices of 1.811 and 1.887, which differ by 0.076.", "For a field straight across the layers the static permittivity is 11.2. Of the 12.6 that the ions add to the mean permittivity, 5.40 comes from the vibration at 32 cm⁻¹ (kinetic energy 50% Tl, 23% O, 17% Se and 11% Cu), 1.82 from that at 72 cm⁻¹ (44% Tl, 27% Se and 25% O) and 1.66 from that at 41 cm⁻¹ (52% Tl, 18% Cu, 16% O and 14% Se). The polar vibrations' mean frequency, weighted by what each adds and taken over inverse squares, is 43 cm⁻¹.", "The lowest optical vibration's kinetic energy is 99% Tl, and the highest one's 94% H.", "The structure's symmetry forbids piezoelectricity.", "For comparison, the crystal was relaxed again and calculated wholly in PBEsol, with a U of 7 eV on Cu. Its volume there is 1.3% smaller. Its gap on the k-mesh is then 1.94 eV. That gives a mean electronic permittivity of 4.11 and no firm static one, with the lowest vibration at 26 cm⁻¹. That relaxation, and any run in PBEsol with phonons or Berry phases, count in this record's times, but not in its values.", "The remaining notes are on the crystal's structure and ground state.", "Without a U, the gap in r²SCAN of a compound with moments on an open d shell can be several times too narrow."]}, "run_times": {"this_property": ["r²SCAN finite-difference Γ-point phonons with their ground state (36 atoms, 32 k-points, spin-polarised): 15 min on 16 vCPUs (AMD EPYC).", "r²SCAN single point with Berry-phase polarisation, 34 runs (36 atoms, 80 k-points, spin-polarised): 22 s to 1.8 min each on 16 vCPUs (AMD EPYC), summing to 44 min.", "HSE06 single point (36 atoms, 12 k-points, spin-polarised): 40 s on 16 vCPUs (Intel Xeon).", "HSE06 DFPT permittivity and Born charges with their ground state (36 atoms, 12 k-points, further k-points of its own for the field's response, spin-polarised): 7.2 min on 32 vCPUs (AMD EPYC).", "PBEsol+U single point, 2 runs (36 atoms, 24 k-points, spin-polarised): 11 to 14 s each on 16 vCPUs (AMD EPYC).", "PBEsol+U search for the lowest filling of the orbitals (36 atoms, 8 k-points, spin-polarised, light settings): 31 s on 4 vCPUs (AMD EPYC).", "PBEsol+U relaxation, 2 runs (36 atoms, spin-polarised): 19 s (72 k-points, 2 steps) and 36 s (24 k-points, 10 steps) on 16 vCPUs (AMD EPYC).", "PBEsol+U single point with band energies, 2 runs (36 atoms, 72 k-points, spin-polarised): 42 s (bands at 50 k-points) and 47 s (bands at 73 k-points) on 16 vCPUs (AMD EPYC).", "PBEsol+U DFPT Γ-point phonons, permittivity and Born charges with their ground state (36 atoms, 32 k-points, further k-points of its own for the field's response, spin-polarised): 3.9 min on 16 vCPUs (AMD EPYC).", "Together these used 21 vCPU-hours."]}}